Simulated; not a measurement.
{"formula": "Ba2Pt3AgGe4", "space_group": "P-4m2", "property": "plasma frequency and Fermi velocity", "method": {"name": "r²SCAN", "program": "The DFT code and BoltzTraP2 26.3.1", "known_error": "In our tests on 28 metals, its plasma frequencies missed the measured ones by 13% in the median and were mostly too high, most of all in the magnets Fe and FeSn, at 1.7 and 2.6 times the measured."}, "notes": ["BoltzTraP2 interpolated the bands from 605 irreducible k-points. The sums over the Fermi surface are at 300 K, without spin–orbit coupling. The plasma frequency is Drude's, unscreened. All electrons are taken to have one mean free path λ, which isn't calculated. Correlations that make electrons heavier are left out."], "structure": {"cell": {"a": 4.563, "c": 10.211}, "sites": [["Ba", "2g", 0, 0.5, 0.2539], ["Pt", "1a", 0, 0, 0], ["Pt", "2g", 0, 0.5, 0.6161], ["Ag", "1b", 0.5, 0.5, 0], ["Ge", "1c", 0.5, 0.5, 0.5], ["Ge", "1d", 0, 0, 0.5], ["Ge", "2g", 0, 0.5, 0.8707]], "relaxed_in": "r²SCAN", "starting_structure": "a calculated one from the Alexandria database"}, "values": {"plasma_frequency_eV": 4.14, "rms_fermi_velocity_1e5_m_per_s": 5.31, "resistivity_times_mean_free_path_1e-16_ohm_m2": 16.0, "lowest_plasma_frequency_eV": 2.93, "highest_plasma_frequency_eV": 4.63, "resistivity_times_mean_free_path_along_best_axis_1e-16_ohm_m2": 12.6, "resistivity_times_mean_free_path_along_worst_axis_1e-16_ohm_m2": 35.2}, "ground_state": {"method": "r²SCAN", "program": "dft", "energy_above_hull_meV_per_atom": 60, "magnetic_order": "none"}, "notes_on_the_results": {"notes": ["The plasma frequency is 4.63 eV in the ab plane and 2.93 along c, with a root mean square of 4.14. On their own k-mesh, these sums have 0.50 states per eV and atom at the Fermi level.", "The resistivity times λ is 12.6 × 10⁻¹⁶ Ω m² in the ab plane and 35.2 along c, with a harmonic mean of 16.0."]}, "run_times": {"this_property": ["r²SCAN single point with band energies (10 atoms, 216 k-points, bands at 50 k-points): 35 s on 4 vCPUs (AMD EPYC).", "r²SCAN single point with band energies, 6 runs (10 atoms, 216 k-points): from 18 s (bands at 105 k-points) to 38 s (bands at 605 k-points) on 16 vCPUs (AMD EPYC), summing to 3.1 min.", "BoltzTraP2, band interpolation and Boltzmann transport, 4 runs (10 atoms, 6 bands): from 3 s (50 irreducible k-points) to 7 s (252 irreducible k-points) on 4 vCPUs (AMD EPYC), summing to 20 s.", "Together these used 54 vCPU-minutes."]}}